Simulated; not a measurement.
{"formula": "Co2SiO4", "space_group": "Pnma", "property": "the elastic constants, and the bulk, shear and Young's moduli, in HSE06", "method": {"name": "small strains in HSE06, starting from the crystal as relaxed in HSE06", "program": "dft", "run_in": "HSE06", "as_run": ["The DFT code strained the relaxed crystal in HSE06. Its stresses aren't corrected for its coarse k-mesh, since r²SCAN may not hold this insulator's state."], "in_general": "The crystal is relaxed in HSE06, with D3 dispersion if its ground state is in HSE06+D3 or has layers, chains or molecules, and strained slightly along each independent direction, in its magnetic order. Each cell's atoms are relaxed on a coarse k-mesh, and r²SCAN's change of stress on a fine one corrects for that, except in magnetic, correlated or nearly gapless insulators. The moduli are Hill's means at 0 K. The DFT code relaxes the crystal and each strained cell's atoms, and gives the stresses. Our own scripts combine them and fit the constants."}, "notes": ["The DFT code strained the relaxed crystal in HSE06. Its stresses aren't corrected for its coarse k-mesh, since r²SCAN may not hold this insulator's state."], "values": {"bulk_modulus_in_HSE06_in_GPa": 146, "shear_modulus_in_HSE06_in_GPa": 64, "Young's_modulus_in_HSE06_in_GPa": 168}, "structure": {"cell": {"a": 10.292, "b": 6.012, "c": 4.782}, "sites": [["Co", "4a", 0, 0, 0], ["Co", "4c", 0.2242, 0.25, 0.4934], ["Si", "4c", 0.4058, 0.25, 0.9269], ["O", "4c", 0.0522, 0.25, 0.7151], ["O", "4c", 0.4077, 0.25, 0.2662], ["O", "8d", 0.1629, 0.5336, 0.2805]], "relaxed_in": "HSE06", "starting_structure": "a measured one from the Crystallography Open Database"}, "notes_on_the_results": {"notes": ["Elastic constants in GPa (atoms relaxed under strains of about 1%, x along a and y in the plane of a and b, averaged over magnetic domains): C₁₁ = 200, C₁₂ = 98.6, C₁₃ = 99.2, C₂₂ = 230, C₂₃ = 102, C₃₃ = 302, C₄₄ = 66.5, C₅₅ = 65.4, C₆₆ = 51.3.", "A polycrystal, by Hill's mean: bulk modulus 146 GPa, shear modulus 64.3 GPa, Young's modulus 168 GPa, Poisson's ratio 0.31."]}, "run_times": {"this_calculation": ["HSE06 relaxation in a fixed cell for the elastic constants, 13 runs (28 atoms, 18 k-points, spin-polarised): from 28 min (3 steps) to 2.9 h (10 steps) on 16 vCPUs, summing to 18 h."]}}